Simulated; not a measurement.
{"what": "The passage of one Al atom through graphene with a six-atom hole (one ring).", "series": ["Metals through graphene with a six-atom hole (one ring) (the metal changes)", "Al through openings in graphene (the opening changes)", "Al through sheets with a six-atom hole (one ring) (the sheet changes)"], "method": "Plane-wave PAW DFT in our DFT code, with a smooth cutoff about 390 eV, Gaussian smearing of 0.05 eV, a dipole correction and a search for lower electronic states at each minimum and top. Structures, and every value that names no other method, are from r²SCAN+rVV10 on a shifted 2×2 k-mesh, at its own lattice constant. The values of HSE06+rVV10, rev-vdW-DF2, RPBE are single points at those structures, and not their own minima or saddles. HSE06's rVV10 has our DFT code's own fitted damping. RPBE has no dispersion. Each value under energies includes the change that r²SCAN+rVV10 gave on a shifted 4×4 k-mesh. The periodic cell is neutral, with one guest, and the sheet free-standing, with no substrate, metal film or field. Energies are static, with no zero-point or thermal terms, and with collinear spin and no spin–orbit coupling.", "search": "The learned potential PET-MAD-S 1.6 proposed the structures: it dropped the atom on up to ten spots of each face (or of one, where they're alike) and put it at 16 random places in the sheet, all within 3.4 Å of the defect's middle. The minima and tops given here were then relaxed in r²SCAN+rVV10, with every atom free and the cell fixed, the tops by a climbing elastic band. The atom was also dropped into the widest channel in r²SCAN+rVV10 itself. The path is the lowest over all those hops, which may be joined through copies by symmetry. Hops that looked far lower than the highest weren't climbed. No path was tried on which the atom stays behind in place of one of the sheet's, so a lower route may exist.", "lab_check": "The barriers are unchecked, as we found no measured one for a metal's passage through a known opening. Against related measurements, mostly on supported sheets or bulk crystals, r²SCAN+rVV10 missed two of our marks. Taking a top under the free atom's energy plus 0.3 eV as passable, it gave 4 of 5 reported outcomes (3 of them inferred with DFT's help), but not the only one that was blocked, Au at bilayer silica. For K on graphene it gave a binding 46% (0.46 eV) stronger, and a height just over 7% lower, than those on graphite, against marks of 25% and 7%. It met our marks on 6 bond lengths in graphene's holes (1.2% off on average; 4 are EXAFS fits of N-doped carbon powders) and on adatoms' sites and magnetism (5 of 6 right, but not Co's site).", "known_errors": "The search can miss a lower path or minimum. A second one, with other random starts and twice the effort, moved 5 of 58 random cases' barriers by over 0.1 eV: one down by 0.4 eV (53%), and four up by 8 to 14%. Another learned potential led DFT to a barrier over 0.1 eV lower in 2 of 27 (by 4 to 5%), and to such a deeper minimum in 1 of 28 (by 7% of its binding). Cells about twice as large moved 10 barriers by 0.05 eV on average (1.5% of their mean, but 45% of the smallest), and their binding energies by up to 7%, though the cases that depend most on the k-mesh weren't among them. In 4 cases VASP, on the same structures, differed by up to 0.02 eV in the barrier (at most 8%) and up to 0.13 eV in the binding energy (29% of that one).", "definitions": "A minimum counts if the guest has pulled none of the sheet's atoms from its place and lies within 4.2 Å of the defect's axis, or else only where no other was found. A landing is the lowest such one that an atom dropped from that side relaxed into, which can lie within the sheet, or at which the proposed paths stopped at over 0.5 Å from the middle on that side, if the way from there has the same top. A barrier is the path's top over that landing, so it leaves out the energy to get away again afterwards. The binding energy is the free atom's and the empty sheet's, less that of the deepest minimum that counts, which needn't lie on the path. A height is over the sheet's middle plane, as that lies about the atom. The solid metal is fcc Al.", "empty_sheet": {"cell": "C66", "unstrained_lattice_constant_A": 2.455, "faces_are_alike": true, "widest_straight_channel_radius_to_the_nuclei_A": 2.92, "buckling_A": 0.0, "cell_moment_muB": {"r²SCAN+rVV10": 0.0, "HSE06+rVV10": 0.0, "rev-vdW-DF2": 0.0, "RPBE": 0.0}, "work_function_of_the_upper_face_eV": 4.36, "about": "This is the lowest form that was found from starts near the plain cut. One whose atoms have hopped to other sites could be lower.", "largest_move_as_the_opening_relaxed_A": 0.09}, "free_atom_moment_muB": {"r²SCAN+rVV10": 1.0, "HSE06+rVV10": 1.0, "rev-vdW-DF2": 1.0, "RPBE": 1.0}, "outcome": "From above the atom relaxes as far as it does from below, so no barrier was found on the way in. What holds it back is the depth of its minimum. In r²SCAN+rVV10 the opening holds the atom 5.4 eV more tightly than the perfect sheet does, so getting away costs more than passing.", "energies": {"barrier_from_above_eV": {"r²SCAN+rVV10": 0.0}, "binding_energy_eV": {"r²SCAN+rVV10": 6.48, "HSE06+rVV10": 6.68, "rev-vdW-DF2": 6.82, "RPBE": 6.26}, "deepest_minimum_over_the_solid_metal_eV": {"r²SCAN+rVV10": -2.75}, "deepest_minimum_over_an_adatom_on_the_perfect_sheet_eV": {"r²SCAN+rVV10": -5.41, "HSE06+rVV10": -5.55, "rev-vdW-DF2": -5.68, "RPBE": -5.61}}, "agreement": {"binding_energy": "The 4 functionals span 0.56 eV (9% of r²SCAN+rVV10's value), and agree on the sign."}, "landing_from_above": {"height_A": 0.0, "nearest_neighbours_A": {"C": [1.87]}, "guest_hirshfeld_moment_muB": 0.05, "guest_bader_charge_e": 1.97, "largest_move_of_a_sheet_atom_A": 0.19, "cell_moment_muB": {"r²SCAN+rVV10": 1.0, "HSE06+rVV10": 1.0, "rev-vdW-DF2": 1.0, "RPBE": 1.0}, "work_function_of_the_upper_face_eV": 4.34}, "structures": {"about": "Cartesian positions in Å, from r²SCAN+rVV10, of the guest and of 24 of the sheet's atoms about its way.", "cell": [[14.728, 0.0, 0.0], [-7.364, 12.755, 0.0], [0.0, 0.0, 14.0]], "empty": ["C -1.22 3.55 0.00", "C 0.00 2.92 0.00", "C -1.23 4.97 0.00", "C 2.46 -2.83 0.00", "C 2.53 -1.46 0.00", "C 2.53 1.46 0.00", "C 3.68 0.71 0.00", "C 1.22 3.55 0.00", "C 2.46 2.83 0.00", "C 1.23 4.97 0.00", "C 3.68 -0.71 0.00", "C 4.92 1.42 0.00", "C 3.69 3.55 0.00", "C -4.92 1.42 0.00", "C -3.68 0.71 0.00", "C -2.46 -2.83 0.00", "C -1.22 -3.55 0.00", "C -3.68 -0.71 0.00", "C -2.53 -1.46 0.00", "C -2.53 1.46 0.00", "C -3.69 3.55 0.00", "C -2.46 2.83 0.00", "C 0.00 -2.92 0.00", "C 1.22 -3.55 0.00"], "landing_from_above": ["Al 0.01 1.07 0.01", "C -1.21 3.60 0.01", "C 0.00 2.94 0.01", "C -1.23 5.00 0.01", "C 2.45 -2.85 0.00", "C 2.51 -1.48 0.00", "C 2.35 1.41 0.01", "C 3.59 0.73 0.01", "C 1.21 3.60 0.01", "C 2.42 2.82 0.00", "C 1.23 5.01 0.01", "C 3.65 -0.71 0.01", "C 4.86 1.42 0.00", "C 3.66 3.53 0.00", "C -4.86 1.42 0.00", "C -3.59 0.73 0.01", "C -2.45 -2.85 0.00", "C -1.22 -3.57 -0.01", "C -3.65 -0.71 0.01", "C -2.51 -1.48 0.01", "C -2.35 1.41 0.01", "C -3.66 3.53 0.00", "C -2.42 2.82 0.00", "C 0.00 -2.94 -0.01", "C 1.22 -3.57 -0.01"]}, "run_times": ["relaxation with r²SCAN+rVV10 in our DFT code (2 atoms): 4 s on 8 vCPUs (AMD EPYC).", "starting structures, relaxed by the learned potential PET-MAD-S 1.6 (66 atoms): 50 s on 4 vCPUs (AMD EPYC).", "r²SCAN+rVV10 relaxations in our DFT code, with searches for lower electronic states, 22 runs (66 to 67 atoms): 121 to 460 s each on 16 vCPUs (AMD EPYC).", "a search for resting places and paths, by the learned potential PET-MAD-S 1.6 (67 atoms): 139 s on 8 vCPUs (AMD EPYC).", "single points in our DFT code, with searches for lower electronic states, by r²SCAN+rVV10, rev-vdW-DF2, RPBE, 3 runs (1 to 67 atoms): 145 to 395 s each on 16 vCPUs (AMD EPYC).", "HSE06+rVV10 single point in our DFT code, started from r²SCAN+rVV10's, with searches for lower electronic states, 3 runs (1 to 67 atoms): 22 to 33 s each on one H200.", "r²SCAN+rVV10 relaxation of the solid metal in our DFT code (1 atoms): 6 s on 8 vCPUs (AMD EPYC)."]}